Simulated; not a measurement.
{"formula": "MgRh2Cu", "space_group": "C2/m", "property": "electric field gradients and quadrupole couplings", "method": {"name": "r²SCAN", "program": "dft", "known_error": "In our tests on 74 crystals, 83 quadrupole couplings of various elements lay typically 10% from the measured ones, and within 25% four times in five, though small ones can be far off."}, "notes": ["The gradients are for atoms at rest. Vzz is the tensor's principal value of largest size. A coupling is the size of eQVzz/h, for the isotope's tabulated quadrupole moment Q (Stone, IAEA, INDC(NDS)-0833, 2021)."], "caution": "Some of these results are doubtful; see the notes after them.", "values": {"sites": {"Mg": {"Vzz_1e21_V_per_m2": -1.6, "asymmetry": 0.36, "isotope": "25Mg", "quadrupole_coupling_size_MHz": 7.68, "highest_NQR_line_MHz": 2.25}, "Rh": {"Vzz_1e21_V_per_m2": -5.19, "asymmetry": 0.14}, "Cu": {"Vzz_1e21_V_per_m2": -3.26, "asymmetry": 0.74, "Vzz_axis": "at 37° to its shortest bond (to Rh)", "isotope": "63Cu", "quadrupole_coupling_size_MHz": 17.3, "highest_NQR_line_MHz": 9.43}}}, "structure": {"cell": {"a": 8.671, "b": 2.756, "c": 4.723, "beta": 100.93}, "sites": [["Mg", "2a", 0, 0, 0], ["Rh", "4i", 0.2458, 0, 0.7379], ["Cu", "2d", 0, 0.5, 0.5]], "relaxed_in": "r²SCAN", "starting_structure": "a calculated one from the Alexandria database"}, "ground_state": {"method": "r²SCAN", "program": "dft", "energy_above_hull_meV_per_atom": 91, "magnetic_order": "none"}, "notes_on_the_results": {"notes": ["By Löwdin's projections, Cu's d orbitals hold 9.78 electrons, and dxy + dx²−y² − (dxz + dyz)/2 − dz² is +0.05, with z along the axis of Vzz. These counts move charge from anions to cations, so they compare only between sites with like neighbours, and to about 0.03 electron. A positive imbalance makes Vzz more positive, but uneven p orbitals, which aren't counted, often outweigh it.", "At Mg and Rh, a coarser mesh of k-points may change the gradient by up to a quarter, or by 0.04 × 10²¹ V/m² where it is small."]}, "run_times": {"this_property": ["r²SCAN single point with electric field gradients, 2 runs (4 atoms): 26 s (7,776 k-points) and 45 s (19,000 k-points) on 16 vCPUs (AMD EPYC).", "r²SCAN single point (4 atoms, 3,960 k-points): 16 s on 16 vCPUs (AMD EPYC).", "Together these used 23 vCPU-minutes."]}}